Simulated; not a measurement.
{"formula": "K3Na3CaI8", "space_group": "R-3m", "property": "electric field gradients and quadrupole couplings", "method": {"name": "r²SCAN+rVV10", "program": "dft", "known_error": "In our tests on 74 crystals, 83 quadrupole couplings of various elements lay typically 10% from the measured ones, and within 25% four times in five, though small ones can be far off."}, "notes": ["The gradients are for atoms at rest. Vzz is the tensor's principal value of largest size. A coupling is the size of eQVzz/h, for the isotope's tabulated quadrupole moment Q (Stone, IAEA, INDC(NDS)-0833, 2021). A site's number counts its element's sites in the structure's order.", "Spin–orbit coupling is left out, which can move the gradients at and beside I. In our tests it moved some heavy elements' by next to nothing, and Bi's in Bi₂Se₃ by over half.", "The remaining notes are on the crystal's structure and ground state.", "The gap of a halide in r²SCAN+rVV10 is typically 25 to 35% too narrow, by our tests.", "With spin–orbit coupling a gap in r²SCAN+rVV10 is usually too narrow, so it needn't be nearer the real one than the gap without."], "values": {"sites": {"K": {"Vzz_1e21_V_per_m2": -0.69, "asymmetry": 0.09, "isotope": "39K", "quadrupole_coupling_size_MHz": 0.999, "highest_NQR_line_MHz": 0.5}, "Na": {"Vzz_1e21_V_per_m2": 0.078, "asymmetry": 0.07, "isotope": "23Na", "quadrupole_coupling_size_MHz": 0.195, "highest_NQR_line_MHz": 0.098}, "Ca": {"Vzz_1e21_V_per_m2": 0.28, "asymmetry": 0.0, "isotope": "43Ca", "quadrupole_coupling_size_MHz": 0.279, "highest_NQR_line_MHz": 0.06}, "I1": {"Vzz_1e21_V_per_m2": 1.84, "asymmetry": 0.0, "Vzz_axis": "along c", "isotope": "127I", "quadrupole_coupling_size_MHz": 30.6, "highest_NQR_line_MHz": 9.19}, "I2": {"Vzz_1e21_V_per_m2": 2.79, "asymmetry": 0.61, "Vzz_axis": "at 14° to its shortest bond (to Ca)", "isotope": "127I", "quadrupole_coupling_size_MHz": 46.4, "highest_NQR_line_MHz": 13.1}}}, "structure": {"cell": {"a": 9.251, "c": 23.962}, "sites": [["K", "9d", 0.5, 0, 0.5], ["Na", "9e", 0.5, 0, 0], ["Ca", "3a", 0, 0, 0], ["I", "6c", 0, 0, 0.2584], ["I", "18h", 0.1635, 0.8365, 0.0735]], "relaxed_in": "r²SCAN+rVV10", "starting_structure": "a calculated one from the Alexandria database"}, "ground_state": {"method": "r²SCAN+rVV10", "program": "dft", "energy_above_hull_meV_per_atom": 13, "magnetic_order": "none"}, "notes_on_the_results": {"notes": ["By Löwdin's projections, I1's p orbital along the axis of Vzz holds 1.91 electrons, and the two across it 1.91 each on average; I2's p orbital along the axis of Vzz holds 1.86 electrons, and the two across it 1.89 each on average. These counts move charge from anions to cations, so they compare only between sites with like neighbours, and to about 0.03 electron. In our tests an imbalance of under 0.2 electron followed the gradient poorly."]}, "run_times": {"this_property": ["r²SCAN+rVV10 single point with electric field gradients (15 atoms, 4×4×4 k-mesh): 33 s on 4 vCPUs (Intel Xeon).", "r²SCAN+rVV10 single point (15 atoms, 4×4×4 k-mesh): 41 s on 4 vCPUs (Intel Xeon).", "Together these used 4.9 vCPU-minutes."]}}